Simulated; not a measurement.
{"formula": "Cu2SiO3", "space_group": "Cmc2_1", "property": "refractive index and optical absorption", "method": {"name": "r²SCAN by independent particles, moved to HSE06's gap, without excitons, local fields, phonons or spin–orbit coupling", "program": "dft", "known_error": "In our tests on 54 crystals with direct gaps over 1.2 eV, it missed the refractive index measured below the gap by 3% on average, while Abbe numbers were about a quarter too high, and absorption near the edge was often only half the measured."}, "notes": ["The onsets share the error of HSE06's gap. In our tests on 80 compounds of Cu or Ag, HSE06 missed the measured gap by 0.35 eV on average, and was usually too narrow.", "Coordinates of k are in the reciprocal axes of the conventional cell.", "The remaining notes are on the crystal's structure and ground state.", "r²SCAN binds monovalent Cu in oxides too weakly against divalent Cu and the metal, by about 0.1 eV for each Cu atom in our test against measurement. So it makes Cu₂O unstable against CuO and Cu, though the real one is stable.", "r²SCAN puts Cu's and Ag's filled d levels too high, so such a compound's gap is typically 0.8 to 1.5 eV too narrow, and can close."], "caution": "The crystal's structure or ground state is in some doubt; see the notes after the results.", "values": {"refractive_index_at_long_wavelengths": 1.96, "electronic_permittivity": 3.86, "refractive_index_at_589_nm": 2.02, "refractive_index_at_589_nm_by_polarisation": {"along a": 1.9, "along b": 2.09, "along c": 2.07}, "birefringence_at_long_wavelengths": 0.16, "birefringence_at_589_nm": 0.191, "abbe_number": 22, "onset_of_direct_absorption_at_1_per_μm_eV": 3.76, "onset_above_band_gap_eV": 0.79, "onset_of_direct_absorption_at_10_per_μm_eV": 4.95, "direct_absorption_at_589_nm_per_μm": 0, "efficiency_of_an_ideal_solar_cell_0.5_μm_thick_by_direct_absorption_percent": 1.2}, "structure": {"cell": {"a": 10.842, "b": 5.227, "c": 5.051}, "sites": [["Cu", "8b", 0.2375, 0.0981, 0], ["Si", "4a", 0, 0.33, 0.5555], ["O", "4a", 0, 0.4152, 0.8668], ["O", "8b", 0.126, 0.1753, 0.4935]], "relaxed_in": "r²SCAN", "starting_structure": "a calculated one from the Open Quantum Materials Database"}, "ground_state": {"method": "r²SCAN", "program": "dft", "energy_above_hull_meV_per_atom": 149, "magnetic_order": "none"}, "notes_on_the_results": {"notes": ["Every transition is moved up by 1.37 eV, which makes the least direct gap 3.21 eV, as in HSE06. The band gap in HSE06 is 2.97 eV, and without phonons nothing is absorbed between the two.", "The transition across r²SCAN's least direct gap, at a point near k = (0, 0.01, 0), is weak: its Kane energy 2|p|²/m is 0.07 eV, as a mean over polarisations (0.16 along a, 0.04 along b and 0.00 along c). That is summed over the 3 transitions within about 0.03 eV of the lowest. The first transition at that point whose mean Kane energy is 1 eV or more lies 2.07 eV higher.", "Direct absorption that is under 1 per μm, but can still matter in a thick piece, begins at the least direct gap of 3.21 eV.", "Some polarisation reaches 1 per μm at 3.29 eV, and at 4.46 eV all of them do, a spread of 1.17 eV. By axis, it is first reached at 3.29 eV along a, 3.61 eV along b and 4.46 eV along c.", "Up to 10 eV, the mean ε₂, smoothed, has a peak of 7.8 at 5.6 eV.", "Sunlight (AM1.5G) offers 2.0 mA/cm² above the band gap of 2.97 eV, of which a film 500 nm thick on a mirror, with no reflection at its front, absorbs 0.5 by direct transitions. With only the radiative loss of a perfect absorber with that gap, a film's efficiency would be 1.2%.", "The remaining notes are on the crystal's structure and ground state.", "The crystal's relaxation moved far from the starting structure."]}, "run_times": {"this_property": ["HSE06 single point with band energies (12 atoms, 90 k-points, bands at 5 k-points): 39 s on 16 vCPUs (AMD EPYC).", "r²SCAN single point with independent-particle optics, 2 runs (12 atoms, 128 k-points): 19 s (1 k-point for the optics, 17 empty bands) and 4.7 min (33 empty bands) on 4 vCPUs (AMD EPYC).", "Together these used 31 vCPU-minutes."]}}